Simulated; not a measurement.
{"series": "Capture at the (-1/-2) level of Ni on a group-IV site, in several hosts", "what_changes": "the host", "about": "These values are gathered from the members' own records, and the series may have further members that aren't given here. A pair of members is compared in the methods that have both. The methods disagree on it if two put it in opposite orders, each by more than any stated margin, and it's otherwise too close to tell if one is within that margin. Signs are counted likewise. A percentage is null where the mean size is within the margin. Agreement between methods doesn't show that they're right.", "quantities": [{"quantity": "the level above the valence band, in eV", "methods_and_checks": ["DFT, in supercells of 120 to 224 sites, with the screened hybrid HSE06, r²SCAN with 1/ε∞ of exact exchange (DD-r²SCAN), the middle-range hybrid HISS and plain r²SCAN. Each has its own band edges and its own curves, along the line between the two charges' minima. A small v is a vacancy. HSE06's levels passed their lab check, missing 55 measured ones, mostly in Si, Ge and GaN, by 0.13 eV on average (10% of the gap), while HISS's and r²SCAN's failed it. HSE06's differences within a host missed by 0.14 eV, nearly their own mean size, its only three in oxides were about 0.4 eV too shallow, and no gate oxide or silicon nitride was checked."], "members": [{"member": "Ni_Ge in germanium", "note": "Its own record has further notes.", "DD-r²SCAN": 0.39, "HISS": 0.4, "r²SCAN": 0.36}, {"member": "Ni_Si in SiGe, ordered as zinc blende (the real alloy is random)", "note": "Its own record has further notes.", "HSE06": 0.67, "HISS": 0.73, "r²SCAN": 0.63}, {"member": "Ni_Si in silicon", "note": "Its own record has further notes. It's outside the gap in r²SCAN.", "HSE06": 1.01, "DD-r²SCAN": 1.02, "HISS": 1.12, "r²SCAN": 0.87}, {"member": "Ni_Si in 4H-SiC", "note": "It lies on the hexagonal site of Si.", "HSE06": 2.27, "DD-r²SCAN": 2.42, "HISS": 2.36, "r²SCAN": 2.13}, {"member": "Ni_C in diamond", "HSE06": 4.68, "DD-r²SCAN": 4.85, "HISS": 5.03, "r²SCAN": 4.25}]}, {"quantity": "the mean of the two charges' relaxation energies, in eV", "methods_and_checks": ["DFT, in supercells of 120 to 224 sites, with the screened hybrid HSE06, r²SCAN with 1/ε∞ of exact exchange (DD-r²SCAN), the middle-range hybrid HISS and plain r²SCAN. Each has its own band edges and its own curves, along the line between the two charges' minima. A small v is a vacancy. These missed their lab check: 20 in HSE06, mostly in GaN, were too large by 0.17 eV on average (53% of their mean), as an offset and not a factor, though changes within a host were good to 28%."], "members": [{"member": "Ni_Ge in germanium", "note": "Its own record has further notes."}, {"member": "Ni_Si in SiGe, ordered as zinc blende (the real alloy is random)", "note": "Its own record has further notes.", "HSE06": 0.11, "DD-r²SCAN": 0.08, "HISS": 0.12}, {"member": "Ni_Si in silicon", "note": "Its own record has further notes.", "HSE06": 0.13, "DD-r²SCAN": 0.12, "HISS": 0.13, "r²SCAN": 0.1}, {"member": "Ni_Si in 4H-SiC", "note": "It lies on the hexagonal site of Si.", "HSE06": 0.3, "DD-r²SCAN": 0.31, "HISS": 0.34, "r²SCAN": 0.25}, {"member": "Ni_C in diamond", "HSE06": 0.2, "DD-r²SCAN": 0.2, "HISS": 0.2, "r²SCAN": 0.18}]}, {"quantity": "the classical barrier to capturing an electron, in eV, where the level is in the gap and the curves give one under 2.5", "methods_and_checks": ["DFT, in supercells of 120 to 224 sites, with the screened hybrid HSE06, r²SCAN with 1/ε∞ of exact exchange (DD-r²SCAN), the middle-range hybrid HISS and plain r²SCAN. Each has its own band edges and its own curves, along the line between the two charges' minima. A small v is a vacancy. These missed their lab check: half of 16 in HSE06 were 0.12 to 2.3 eV where the measured activation energy is under 0.09, so a high one doesn't show that the real capture is slow."], "members": [{"member": "Ni_Ge in germanium", "note": "Its own record has further notes.", "r²SCAN": 0.01}, {"member": "Ni_Si in SiGe, ordered as zinc blende (the real alloy is random)", "note": "Its own record has further notes.", "r²SCAN": 0.01}, {"member": "Ni_Si in silicon", "note": "Its own record has further notes.", "HSE06": 0.0, "DD-r²SCAN": 0.0}, {"member": "Ni_Si in 4H-SiC", "note": "It lies on the hexagonal site of Si. HSE06's and HISS's rest on an extended curve."}, {"member": "Ni_C in diamond", "note": "HSE06's, DD-r²SCAN's, HISS's and r²SCAN's rest on an extended curve.", "r²SCAN": 0.01}]}, {"quantity": "the classical barrier to capturing a hole, in eV, where the level is in the gap and the curves give one under 2.5", "methods_and_checks": ["DFT, in supercells of 120 to 224 sites, with the screened hybrid HSE06, r²SCAN with 1/ε∞ of exact exchange (DD-r²SCAN), the middle-range hybrid HISS and plain r²SCAN. Each has its own band edges and its own curves, along the line between the two charges' minima. A small v is a vacancy. These missed their lab check: half of 16 in HSE06 were 0.12 to 2.3 eV where the measured activation energy is under 0.09, so a high one doesn't show that the real capture is slow."], "members": [{"member": "Ni_Ge in germanium", "note": "Its own record has further notes. HSE06's, DD-r²SCAN's and HISS's rest on an extended curve."}, {"member": "Ni_Si in SiGe, ordered as zinc blende (the real alloy is random)", "note": "Its own record has further notes. HSE06's and HISS's rest on an extended curve."}, {"member": "Ni_Si in silicon", "note": "Its own record has further notes. HSE06's is 1.0 to 2.0, by where the extension begins. HISS's rests on an extended curve. In HSE06 the range of the hole's barrier includes an extension from a point at which two orbitals seem to mix, which tends to be too high."}, {"member": "Ni_Si in 4H-SiC", "note": "It lies on the hexagonal site of Si. HSE06's is over 2.5."}, {"member": "Ni_C in diamond", "note": "HSE06's is over 2.5."}]}]}